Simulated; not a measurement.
{"formula": "Bi3CuS5", "space_group": "C2/m", "property": "Seebeck coefficient against doping and temperature", "of": {"carriers": "holes"}, "method": {"name": "Boltzmann equation at a constant relaxation time, on r²SCAN's bands with spin–orbit coupling", "program": "The DFT code and BoltzTraP2 26.3.1", "known_error": "In our tests on six undoped semimetals at 300 K, it had the wrong sign in four, and missed the measured coefficients by 9 to 177 μV/K. In later tests with the DFT code on ScAs and WSi₂, whose bands overlap by over 1 eV, it had the right signs, and missed their small coefficients by up to 7 μV/K. In our tests on 18 doped crystals with gaps under 1 eV in r²SCAN, it missed 76 measured coefficients by 24 μV/K in the median, and nine in ten by under 100. Our checks add no k-points between the lines that a note describes, so a value can occasionally be off by several times what they show, above all where many bands cross near an edge, as in a supercell."}, "notes": ["The undoped values hang on the gap, and the coefficient above all on the assumption that electrons and holes have the same relaxation time.", "Each mass is that of one parabolic band with as many holes and the same conductivity or Seebeck coefficient. Those are of the holes alone, and count the undoped crystal's own among them.", "While one sign of carrier conducts, the coefficient depends on how the relaxation time changes with energy, and not on its length. The second set of values has scattering in proportion to the density of states, which in doped crystals missed measurements by more, nearly always falling short, and sometimes had the wrong sign.", "The highest power factor is sought among the dopings of 10¹⁷ to 10²¹ per cm³ that give the coefficient the carriers' own sign, and leave the Fermi level within 0.5 eV of the gap.", "Doping only moves the Fermi level in the static crystal's bands, which is crude at 10²¹ per cm³. Phonon drag and polarons are left out, and whether the crystal can be so doped or so heated isn't calculated.", "The remaining notes are on the crystal's structure and ground state.", "The ground state's two gaps alone don't show whether spin–orbit coupling has inverted the bands.", "r²SCAN puts Cu's and Ag's filled d levels too high, so such a compound's gap is typically 0.6 to 1.1 eV too narrow, and can close.", "With spin–orbit coupling a gap in r²SCAN is usually too narrow, unless the bands are inverted, so it needn't be nearer the real one than the gap without."], "caution": "Some of these results are doubtful; see the notes after them.", "structure": {"cell": {"a": 13.255, "b": 4.031, "c": 16.4, "beta": 94.68}, "sites": [["Bi", "4i", 0.0362, 0, 0.2781], ["Bi", "4i", 0.2264, 0, 0.6051], ["Bi", "4i", 0.2857, 0, 0.1041], ["Cu", "2a", 0, 0, 0], ["Cu", "2d", 0, 0.5, 0.5], ["S", "4i", 0.0623, 0, 0.8754], ["S", "4i", 0.1475, 0, 0.4395], ["S", "4i", 0.3327, 0, 0.7567], ["S", "4i", 0.3505, 0, 0.9608], ["S", "4i", 0.4281, 0, 0.3719]], "relaxed_in": "r²SCAN", "starting_structure": "a guess, made by putting other elements into another crystal's structure, and relaxing or resizing it with learned potentials"}, "values": {"net_doping_per_cm3": [1e+18, 1e+19, 1e+20, 1e+21], "seebeck_coefficient_microvolt_per_K": {"300 K": [-18, 214, 209, 68], "600 K": [-7, 21, 190, 101], "900 K": [-2, 7, 89, 119]}, "seebeck_coefficient_with_scattering_by_density_of_states_microvolt_per_K": {"300 K": [-175, -135, 134, 56], "600 K": [-115, -114, -43, 83], "900 K": [-94, -94, -79, 69]}, "seebeck_coefficient_by_axis_microvolt_per_K": {"best conducting": {"300 K": [-72, 174, 209, 73], "600 K": [-61, -37, 154, 105], "900 K": [-49, -41, 36, 123]}, "second": {"300 K": [125, 303, 218, 63], "600 K": [116, 146, 244, 98], "900 K": [100, 109, 176, 114]}, "third": {"300 K": [-115, 49, 123, 51], "600 K": [-81, -72, 54, 98], "900 K": [-89, -84, -31, 119]}}, "conductivity_over_relaxation_time_1e18_per_ohm_m_s": {"300 K": [0.36, 0.43, 2.8, 24], "600 K": [2.3, 2.2, 3.2, 22], "900 K": [5.0, 4.9, 5.2, 19]}, "conductivity_over_relaxation_time_by_axis_1e18_per_ohm_m_s": {"best conducting": {"300 K": [0.63, 0.65, 4.0, 38], "600 K": [4.1, 4.0, 4.8, 34], "900 K": [9.1, 8.9, 8.6, 30]}, "second": {"300 K": [0.33, 0.51, 3.8, 33], "600 K": [2.1, 2.2, 4.3, 30], "900 K": [5.0, 5.0, 6.3, 27]}, "third": {"300 K": [0.14, 0.12, 0.44, 1.6], "600 K": [0.51, 0.49, 0.44, 1.6], "900 K": [0.89, 0.87, 0.77, 1.6]}}, "undoped_seebeck_coefficient_microvolt_per_K": {"300 K": -49, "600 K": -10, "900 K": -3}, "undoped_seebeck_coefficient_with_scattering_by_density_of_states_microvolt_per_K": {"300 K": -172, "600 K": -115, "900 K": -94}, "undoped_seebeck_coefficient_by_axis_microvolt_per_K": {"best conducting": {"300 K": -99, "600 K": -63, "900 K": -49}, "second": {"300 K": 88, "600 K": 113, "900 K": 98}, "third": {"300 K": -126, "600 K": -82, "900 K": -89}}, "undoped_conductivity_over_relaxation_time_1e18_per_ohm_m_s": {"300 K": 0.37, "600 K": 2.3, "900 K": 5.0}, "undoped_conductivity_over_relaxation_time_by_axis_1e18_per_ohm_m_s": {"best conducting": {"300 K": 0.66, "600 K": 4.2, "900 K": 9.1}, "second": {"300 K": 0.32, "600 K": 2.1, "900 K": 4.9}, "third": {"300 K": 0.14, "600 K": 0.52, "900 K": 0.89}}, "undoped_carriers_of_each_sign_per_cm3": {"300 K": 4e+18, "600 K": 3.2e+19, "900 K": 8.4e+19}, "fermi_level_below_the_valence_band_top_eV": {"300 K": [-0.07, -0.04, 0.02, 0.15], "600 K": [-0.1, -0.09, -0.03, 0.14], "900 K": [-0.13, -0.12, -0.08, 0.11]}, "conductivity_mass_in_electron_masses": {"300 K": [0.99, 0.99, 1.0, 1.2], "600 K": [1.1, 1.1, 1.1, 1.3], "900 K": [1.3, 1.3, 1.3, 1.5]}, "seebeck_mass_in_electron_masses": {"300 K": [2.3, 2.3, 2.3, 2.3], "600 K": [2.2, 2.2, 2.1, 1.8], "900 K": [1.9, 1.9, 1.9, 1.6]}, "highest_power_factor_over_relaxation_time_1e10_W_per_m_K2_s": {"300 K": 14, "600 K": 28, "900 K": 29}, "doping_at_that_power_factor_per_cm3": {"300 K": 3e+20, "600 K": 5e+20, "900 K": 7e+20}, "seebeck_coefficient_at_that_power_factor_microvolt_per_K": {"300 K": 132, "600 K": 153, "900 K": 141}, "gap_of_these_bands_eV": 0.09}, "ground_state": {"method": "r²SCAN", "program": "dft", "energy_above_hull_meV_per_atom": 40, "magnetic_order": "none"}, "notes_on_the_results": {"notes": ["The undoped crystal's own electrons and holes change the coefficient by 10 μV/K or more up to 10¹⁹ per cm³ at 300 K, up to 10²⁰ at 600 K and up to 10²⁰ at 900 K, and the second set's often at heavier doping and lower temperature too. Those values, of which some even have their sign reversed, hang on the gap, and on giving electrons and holes the same relaxation time. r²SCAN usually makes a gap too narrow. HSE06 gives these bands a gap of 0.38 eV.", "The bands have a gap of 0.09 eV, against a gap of 0.29 eV without spin–orbit coupling. A narrow gap or an overlap can change much with the method, and these results with it.", "The sums count the calculated bands' states within 1.2 eV of the band edges, with BoltzTraP2's limit on the Fermi function's argument (fd._FD_XMAX) set to 60. For the second set, our script finds the mean squared velocity at each energy in bins of 0.005 meV, on up to eight randomly shifted k-meshes.", "BoltzTraP2 interpolated the bands from 1,332 k-points that symmetry leaves distinct, and misses further points near the edges by about 1 meV. The crystal's lattice planes lie up to 16.3 Å apart, so each k-point near a band edge was put on a line of 16 across the zone, at right angles to those planes. As a check, the sums were repeated with lines of half as many, and with a Fourier series that is smoother from one line to the next, and on a coarser mesh of the interpolated bands, each time with other random shifts. That changes the given tables of Seebeck coefficients and conductivities by 2% or less, with a coefficient's size taken as at least 86 μV/K and at most 500.", "The values without an axis are for grains of all orientations side by side. In so low a symmetry the axes are the conductivity's principal ones, which are found anew at each doping and temperature. It can conduct under 5% as well along the third as it does at best, so the coefficient there is of little use, and a few carriers of the other sign can set it."]}, "run_times": {"this_property": ["r²SCAN+SOC single point with band energies, 4 runs (18 atoms, 48 k-points): from 39 s (bands at 32 k-points) to 1.8 min (bands at 130 k-points) on 16 vCPUs, summing to 5.2 min.", "r²SCAN+SOC single point with band energies, 5 runs (18 atoms, 48 k-points): from 1.7 min to 15 min (both of those: bands at 182 k-points) on 16 vCPUs (Intel Xeon), summing to 32 min.", "BoltzTraP2, band interpolation and Boltzmann transport, 4 runs (18 atoms, 12 bands): from 12 s (676 irreducible k-points) to 46 s (1,332 irreducible k-points) on 4 vCPUs (AMD EPYC), summing to 2.1 min.", "Together these used 10 vCPU-hours."]}}